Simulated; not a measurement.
{"formula": "Y3In5O12", "space_group": "Ia-3d", "property": "band gap under pressure", "method": {"name": "r²SCAN, from cells of slightly less and more volume with the shape and atoms relaxed, at 0 K", "program": "dft", "known_error": "In our tests of r²SCAN on nine mostly stiff crystals without moments, the gap's dE/d ln V was on average 1.0 eV from the measured one and its dE/dP 7 meV per GPa, though a soft crystal's error per GPa can be many times that."}, "notes": ["The remaining notes are on the crystal's structure and ground state.", "The gap of an oxide of Zn, Cd, In or tetravalent Sn in r²SCAN is often half the real one."], "structure": {"cell": {"a": 13.002}, "sites": [["Y", "24c", 0.125, 0, 0.25], ["In", "16a", 0, 0, 0], ["In", "24d", 0.375, 0, 0.25], ["O", "96h", 0.0208, 0.064, 0.6525]], "relaxed_in": "r²SCAN", "starting_structure": "a calculated one from the Alexandria database"}, "values": {"gap_slope_with_pressure_meV_per_GPa": 21.9, "gap_slope_with_log_volume_eV": -3.1, "least_direct_gap_slope_with_log_volume_eV": -3.1, "hydrostatic_bulk_modulus_GPa": 142}, "ground_state": {"method": "r²SCAN", "program": "dft", "energy_above_hull_meV_per_atom": 105, "band_gap_eV": 2.5, "magnetic_order": "none"}, "notes_on_the_results": {"notes": ["With 2% less and more volume (steps of 0.02 in ln V), and the shape and atoms relaxed, the pressure changes by +2.98 and −2.69 GPa, which is a bulk modulus of 142 GPa.", "The r²SCAN gap changes by +63 meV when squeezed and by −62 meV when stretched, so dE/d ln V is −3.10 eV and dE/dP is 21.9 meV per GPa.", "The gap stays direct, so the least direct gap has nearly the same slope."]}, "run_times": {"this_property": ["r²SCAN relaxation in a fixed cell, 3 runs (80 atoms, 32 k-points): from 13 s (1 step) to 46 s (4 steps) on 16 vCPUs, summing to 89 s.", "r²SCAN single point with band energies, 3 runs (80 atoms, 2×2×2 k-mesh, bands at 16 k-points): 16 to 69 s each on 16 vCPUs, summing to 1.9 min.", "Together these used 55 vCPU-minutes."]}}